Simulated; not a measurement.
{"formula": "AgGa8", "space_group": "I4/mmm", "property": "relaxed structure and formation energy", "method": {"name": "r²SCAN", "program": "dft", "known_error": "On alloys and other crystals with few anions or none in our tests, it missed measured formation enthalpies by 0.05 eV per atom and volumes by 1.5% on average. Its competing phases and elements may have used any of our builds. Put on one zero, their energies agreed within 0.13 meV per atom in nine of ten, but about one magnetic run in fifty ended in another state."}, "notes": ["A learned potential took the relaxation's first steps, and DFT finished it. No distortion of lower symmetry was looked for, except any that an order of spins or orbitals brings, so the crystal may be unstable against one.", "The hull is built from a list of measured and predicted phases of these elements, in the same method. Most of those were relaxed by a learned potential and then loosely by DFT, which in a few left the potential's cell as it was.", "In our tests the cohesive energies of 22 transition metals missed by 0.4 eV per atom on average, and a compound carries its elements' errors in proportion.", "The states at the Fermi level are averaged over about 0.1 eV.", "A label such as Ga1 counts that element's sites, in the structure's order.", "The formation energy is relative to fcc Ag and α-Ga.", "Our list of phases has no other structure of this formula, so none was compared."], "caution": "Some of these results are doubtful; see the notes after them.", "values": {"formation_energy_eV_per_atom": 0.129, "energy_above_hull_meV_per_atom": 131, "cohesive_energy_eV_per_atom": 2.71, "band_gap_eV": 0.0, "states_at_fermi_level_per_eV_per_atom": 0.36, "unenhanced_sommerfeld_coefficient_mJ_per_K2_per_mol_of_atoms": 0.84, "density_g_per_cm3": 6.97, "volume_Å3_per_atom": 17.61, "magnetic_order": "none", "dimensions_of_bonding": 3, "is_polar": false, "nearest_neighbours_Å": {"Ag–Ga": 2.9, "Ga–Ga": 2.9}, "neighbours": {"Ag": "12 Ga (8 at 2.90 and 4 at 2.91 Å) [cuboctahedron]", "Ga1": "2 Ag at 2.90 Å and 10 Ga (6 at 2.90, 2 at 2.94 and 2 at 2.95 Å) [cuboctahedron]", "Ga2": "11 Ga at 2.90 to 2.98 Å and 1 Ag at 2.91 Å [cuboctahedron]"}, "lowest_mixture_of_other_formulas": [{"formula": "Ga", "share_of_atoms": 0.852}, {"formula": "Ag3Ga", "space_group": "R3", "share_of_atoms": 0.148, "formation_energy_eV_per_atom": -0.014, "structure_is_by_analogy": true}], "energy_above_that_mixture_meV_per_atom": 131}, "structure": {"cell": {"a": 8.8, "c": 4.094}, "sites": [["Ag", "2a", 0, 0, 0], ["Ga", "8h", 0.335, 0.335, 0], ["Ga", "8i", 0.3308, 0, 0]], "relaxed_in": "r²SCAN", "before_relaxation": {"source": "a calculated one from the Alexandria database", "space_group": "I4/mmm", "cell": {"a": 9.048, "c": 4.082}, "sites": [["Ag", "2a", 0, 0, 0], ["Ga", "8h", 0.3355, 0.3355, 0], ["Ga", "8i", 0.3313, 0, 0]]}}, "notes_on_the_results": {"notes": ["In a separate calculation of its elastic constants at 0 K, a strain lowered the structure's energy, so it came out mechanically unstable. These values are for it undistorted.", "The relaxed crystal is itself among the listed phases, one from Alexandria.", "No moments survive from a start with parallel spins."]}, "run_times": {"relaxation_and_ground_state": ["The learned potential PET-MAD, first guess at the structure, which DFT may not use (9 atoms): 16 s on 4 vCPUs (AMD EPYC).", "r²SCAN single point, 3 runs (9 atoms): from 6 s (192 k-points, light settings) to 10 s (192 k-points, spin-polarised, light settings) on 4 vCPUs (AMD EPYC), summing to 24 s.", "r²SCAN relaxation, 2 runs (9 atoms): 12 s (648 k-points, 7 steps) and 15 s (320 k-points, 10 steps) on 16 vCPUs (AMD EPYC).", "r²SCAN single point with band energies (9 atoms, 320 k-points, bands at 145 k-points): 8 s on 16 vCPUs (AMD EPYC).", "Together these used 12 vCPU-minutes."]}}